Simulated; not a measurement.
{"formula": "FeV2O6", "space_group": "C2/m", "property": "band gap", "method": {"name": "HSE06, without phonons or spin–orbit coupling", "program": "dft", "known_error": "In our tests on 44 magnetic insulators of 3d metals, HSE06 missed the measured gap, mostly an edge of absorption, by 0.7 eV on average, and was usually too wide."}, "notes": ["Whether the gap is direct is judged in the zone of the magnetic cell, which is twice as large as the crystal's primitive cell and folds its bands.", "The remaining notes are on the crystal's structure and ground state.", "r²SCAN+U can choose the wrong magnetic order, or give one to a crystal that really has none."], "caution": "The crystal's structure or ground state is in some doubt; see the notes after the results.", "structure": {"cell": {"a": 9.302, "b": 3.493, "c": 6.699, "beta": 110.43}, "sites": [["Fe", "2a", 0, 0, 0], ["V", "4i", 0.1973, 0, 0.6592], ["O", "4i", 0.0398, 0, 0.7256], ["O", "4i", 0.3049, 0, 0.4327], ["O", "4i", 0.3466, 0, 0.886]], "relaxed_in": "r²SCAN+U (U = 2.5 eV on Fe and 1 eV on V)", "starting_structure": "a calculated one from the Alexandria database"}, "values": {"band_gap_eV": 1.99, "gap_type": "indirect, but nearly direct", "least_direct_gap_eV": 2.01, "sizes_of_the_largest_moments_within_atomic_spheres_μB": {"Fe": 3.38}}, "ground_state": {"method": "r²SCAN+U", "program": "dft", "energy_above_hull_meV_per_atom": 13, "band_gap_eV": 1.41, "magnetic_order": "antiferromagnetic", "kind_of_order_is_decided_in_this_method": false}, "notes_on_the_results": {"notes": ["The remaining notes are on the crystal's structure and ground state.", "The magnetic order is undecided, since the lowest states are too close to rank with confidence."]}, "run_times": {"this_property": ["HSE06 single point with band energies (18 atoms, 54 k-points, bands at 9 k-points, spin-polarised): 42 s on 16 vCPUs (AMD EPYC)."]}}